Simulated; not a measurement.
{"formula": "RuPtGaAl", "space_group": "Pmmm", "property": "Bader charges", "method": {"name": "r²SCAN, with Bader's analysis of the density", "program": "our DFT code", "known_error": "In our tests on over 100 crystals, our DFT code's and VASP's mean charges of an element differed by 0.01 e in the median, and by about 0.3 e at most, in perchlorates, where our DFT code's match a calculation with all the electrons."}, "notes": ["A Bader charge is not an oxidation state: in a salt it's usually smaller, and in an alloy it also counts how the atoms share the space.", "Our own script averages the atoms' charges, and gives any maximum of the density on a bond between two like atoms of a non-metal or metalloid to those atoms.", "Electrons between the atoms, as in an electride, count as an atom's unless the density has a maximum there.", "The values leave out spin–orbit coupling."], "structure": {"cell": {"a": 3.15, "b": 4.16, "c": 4.207}, "sites": [["Ru", "1a", 0, 0, 0], ["Pt", "1g", 0, 0.5, 0.5], ["Ga", "1f", 0.5, 0.5, 0], ["Al", "1d", 0.5, 0, 0.5]], "relaxed_in": "r²SCAN", "starting_structure": "a calculated one from the Alexandria database"}, "values": {"mean_charges_e": {"Ru": -1.14, "Pt": -1.7, "Ga": 0.7, "Al": 2.14}, "mean_basin_volumes_Å3": {"Ru": 18.7, "Pt": 21.0, "Ga": 10.6, "Al": 4.9}}, "ground_state": {"method": "r²SCAN", "program": "our DFT code", "energy_above_hull_meV_per_atom": 17, "magnetic_order": "none"}, "run_times": {"this_property": ["Our DFT code, r²SCAN single point with Bader charges (4 atoms, 3,630 k-points): 27 s on 4 vCPUs (AMD EPYC)."]}}